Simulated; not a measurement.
{"formula": "TaNbIr2", "space_group": "P4/mmm", "property": "Bader charges", "method": {"name": "r²SCAN, with Bader's analysis of the density", "program": "our DFT code", "known_error": "In our tests on over 100 crystals, our DFT code's and VASP's mean charges of an element differed by 0.01 e in the median, and by about 0.3 e at most, in perchlorates, where our DFT code's match a calculation with all the electrons."}, "notes": ["A Bader charge is not an oxidation state: in a salt it's usually smaller, and in an alloy it also counts how the atoms share the space.", "Our own script averages the atoms' charges, and gives any maximum of the density on a bond between two like atoms of a non-metal or metalloid to those atoms.", "Electrons between the atoms, as in an electride, count as an atom's unless the density has a maximum there.", "The values leave out spin–orbit coupling."], "values": {"mean_charges_e": {"Ta": 1.3, "Nb": 1.23, "Ir": -1.27}, "mean_basin_volumes_Å3": {"Ta": 12.9, "Nb": 12.5, "Ir": 18.9}}, "structure": {"cell": {"a": 4.054, "c": 3.855}, "sites": [["Ta", "1a", 0, 0, 0], ["Nb", "1c", 0.5, 0.5, 0], ["Ir", "2e", 0, 0.5, 0.5]], "relaxed_in": "r²SCAN", "starting_structure": "a calculated one from the Alexandria database"}, "ground_state": {"method": "r²SCAN", "program": "our DFT code", "energy_above_hull_meV_per_atom": 16, "magnetic_order": "none"}, "run_times": {"this_property": ["Our DFT code, r²SCAN single point with Bader charges (4 atoms, 3,380 k-points): 21 s on 4 vCPUs (AMD EPYC)."]}}